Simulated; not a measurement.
{"formula": "BaZrS3", "space_group": "Pnma", "property": "an insulator's quasiparticle gap, as photoemission measures it", "method": {"name": "G₀W₀, starting from the crystal as relaxed in r²SCAN+rVV10", "program": "dft", "settings": {"start": "HSE06"}, "as_run": ["G₀W₀ from HSE06, by the DFT code, on the structure that r²SCAN+rVV10 relaxed in the DFT code, with the screening's full dependence on frequency and without spin–orbit coupling or phonons."], "by_quantity": ["band gap, least direct gap: G₀W₀ from HSE06"], "in_general": "One step of many-body perturbation theory corrects a starting functional's band edges for screened exchange and correlation. Excitons, phonons and spin–orbit coupling, which usually lower absorption edges, are left out. Started from r²SCAN it averaged 0.1 eV above 24 simple solids' measured gaps, and started from HSE06 0.3, scattering by 0.2. From r²SCAN, shallow filled d levels left gaps too narrow, by 1.4 eV in CuCl and 0.5 in ZnO, probably partly because our basis is incomplete. The DFT code calculates the quasiparticle levels. Our own scripts extrapolate them in plane waves and k-points, interpolate the corrections onto the crystal's denser bands, and for heavy atoms may estimate spin–orbit coupling from its effect in r²SCAN."}, "notes": ["G₀W₀ from HSE06, by the DFT code, on the structure that r²SCAN+rVV10 relaxed in the DFT code, with the screening's full dependence on frequency and without spin–orbit coupling or phonons."], "caution": "Some of these results are doubtful; see the notes after them.", "values": {"band_gap_by_G₀W₀_from_HSE06_in_eV": 2.24, "least_direct_gap_by_G₀W₀_from_HSE06_in_eV": 2.24, "excess_of_the_least_direct_gap_over_the_band_gap_by_G₀W₀_from_HSE06_in_eV": 0}, "structure": {"cell": {"a": 7.098, "b": 9.993, "c": 7.011}, "sites": [["Ba", "4c", 0.0467, 0.25, 0.4902], ["Zr", "4a", 0, 0, 0], ["S", "4c", 0.4951, 0.25, 0.5633], ["S", "8d", 0.2105, 0.533, 0.7105]], "relaxed_in": "r²SCAN+rVV10", "starting_structure": "a calculated one from the Materials Project"}, "notes_on_the_results": {"notes": ["Band gap by G₀W₀: 2.24 eV, direct, at Γ. Other k-points, in another valley or along a flat band, lie so near an edge in energy that whether the gap is direct is too close to tell. Taken at face value, the valence band is 0.02 eV lower at the zone-boundary point k = (0.5, 0, 0.5) than at Γ. Here k is in the reciprocal axes of the conventional cell.", "In HSE06, G₀W₀'s two edge states lie 1.80 eV apart. With bare exact exchange in place of HSE06's exchange and correlation they would lie 8.1 eV apart, so screening takes back 5.9 eV. The quasiparticles' weights Z are 0.77 at the top and 0.78 at the bottom.", "Convergence: 16 k-points, with the screening and the empty bands cut off at 100 eV, give an unconverged 2.09 eV. Extrapolating the mesh, from 4 and 16 points, changes that by +0.06 eV. Extrapolating the basis, by runs with harder PAW files and cutoffs of up to 260 eV on a coarser mesh, from r²SCAN, and by a remainder that is fitted to higher cutoffs in small cells, changes it by +0.09 eV. The numerical error is about ±0.07 eV, mostly from the k-mesh.", "Spin–orbit coupling narrows r²SCAN's gap by 0.04 eV."], "on_the_method": {"caveats": ["The numerical error is about ±0.07 eV, mostly from the k-mesh."], "uncertainty_of_the_calculation": {"band gap": "0.07 eV"}}}, "run_times": {"this_calculation": ["G₀W₀@HSE06 quasiparticle energies with their ground state (20 atoms, 4 k-points, 1,209 bands, 100 eV screening cutoff): 3.5 min on 4 vCPUs (Intel Xeon).", "G₀W₀@HSE06 quasiparticle energies with their ground state (20 atoms, 16 k-points, 1,209 bands, 100 eV screening cutoff): 91 s on 16 vCPUs (AMD EPYC).", "G₀W₀@r²SCAN quasiparticle energies with their ground state, 2 runs (20 atoms, 2 k-points): 42 s (1,209 bands, 100 eV screening cutoff) and 68 s (1,295 bands, 105 eV screening cutoff) on 4 vCPUs (Intel Xeon).", "G₀W₀@r²SCAN quasiparticle energies with their ground state (20 atoms, 2 k-points, 2,473 bands, 165 eV screening cutoff): 35 s on 16 vCPUs (AMD EPYC).", "G₀W₀@r²SCAN quasiparticle energies with their ground state (20 atoms, 2 k-points, 4,814 bands, 260 eV screening cutoff): 90 s on 60 vCPUs (AMD EPYC).", "r²SCAN+rVV10 single point with band energies (20 atoms, 24 k-points, bands at 1 k-point): 16 s on 4 vCPUs (Intel Xeon).", "r²SCAN single point, 2 runs (20 atoms): 14 s (24 k-points) and 29 s (90 k-points) on 4 vCPUs (Intel Xeon 6975P-C).", "r²SCAN single point with band energies, 3 runs (20 atoms, 24 k-points): from 25 s (bands at 10 k-points) to 36 s (bands at 57 k-points) on 4 vCPUs, summing to 96 s.", "r²SCAN+SOC single point with band energies (20 atoms, 24 k-points, with a search for the band edges over many further k-points): 18 s on 16 vCPUs (AMD EPYC).", "Together these used 2.7 vCPU-hours."]}}